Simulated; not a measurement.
{"material": "amorphous Zr₉₀Al₁₀ oxide", "nominal_atomic_percent": {"Al": 3.39, "O": 66.1, "Zr": 30.51}, "how_its_cells_were_made": "The learned potential PET-MAD-S 1.6 cooled 6 melts of about 100 atoms (starting temperature 3500 to 4000 K) at 81 to 260 K/ps, with its pressure corrected to DFT's, to 45% of their starting temperature, and then to 300 K in a few ps. VASP, in r²SCAN+rVV10 without spin, then relaxed each glass's atoms and volume at 0 K. Springs kept the hot anions from pairing. So fast a quench leaves more disorder than a real glass has, and the composition may really crystallise or unmix.", "cell": "Number 1 of 6. One cell's values scatter about the glass's.", "atoms_in_the_cell": {"Al": 4, "O": 66, "Zr": 30}, "structure": {"method": "A learned potential's quench, last relaxed in r²SCAN+rVV10 by our DFT code.", "cubic_cell_side_angstrom": 10.785, "positions_angstrom": {"Al": [[8.17, 5.99, 9.69], [0.74, 6.13, 9.0], [2.49, 3.57, 3.68], [9.33, 3.5, 6.51]], "O": [[3.06, 0.01, 4.43], [1.88, 8.47, 4.99], [9.0, 9.69, 3.73], [6.03, 1.78, 8.44], [7.06, 9.77, 7.37], [4.5, 3.75, 8.51], [9.78, 0.13, 8.66], [5.58, 2.23, 3.28], [9.79, 5.7, 8.91], [4.05, 1.43, 10.56], [5.98, 6.03, 4.2], [7.83, 7.08, 2.64], [9.62, 2.68, 4.93], [2.09, 6.8, 3.03], [1.75, 4.43, 5.2], [6.12, 2.48, 5.8], [3.42, 4.16, 0.37], [4.52, 8.7, 5.04], [6.37, 1.84, 0.73], [6.22, 4.46, 1.45], [3.34, 6.38, 5.9], [0.36, 7.88, 9.4], [9.61, 4.81, 3.13], [8.57, 0.68, 6.09], [6.57, 0.07, 4.59], [2.98, 2.35, 2.13], [9.75, 8.82, 6.85], [8.2, 2.71, 7.54], [9.79, 10.08, 0.78], [2.62, 2.72, 7.38], [8.5, 5.35, 0.59], [4.68, 6.42, 10.73], [3.99, 10.33, 2.04], [4.82, 9.2, 10.0], [7.3, 7.42, 10.65], [1.55, 9.48, 2.31], [1.06, 5.35, 0.02], [1.09, 2.21, 9.76], [10.02, 6.67, 4.94], [2.47, 7.7, 0.35], [7.51, 7.53, 5.64], [8.58, 1.9, 10.03], [1.23, 4.22, 2.42], [6.7, 9.52, 1.69], [1.09, 10.34, 10.01], [10.17, 7.56, 1.4], [7.2, 4.46, 9.48], [5.31, 4.94, 6.45], [2.56, 5.88, 8.68], [4.18, 0.42, 6.88], [7.39, 3.93, 4.15], [1.3, 0.12, 6.73], [0.66, 6.4, 7.1], [10.09, 3.4, 0.85], [3.66, 2.82, 4.92], [7.77, 7.05, 8.28], [1.26, 2.05, 4.02], [8.53, 2.07, 2.5], [0.09, 3.26, 7.2], [5.09, 7.58, 7.89], [2.47, 8.84, 8.03], [4.55, 7.3, 2.3], [0.63, 1.45, 1.57], [8.45, 5.02, 6.33], [7.1, 10.38, 9.87], [3.9, 4.56, 2.97]], "Zr": [[8.18, 9.58, 5.56], [0.42, 9.58, 8.16], [3.22, 4.73, 7.12], [3.29, 8.58, 3.25], [10.35, 2.85, 2.97], [10.3, 5.56, 1.4], [1.2, 2.14, 6.13], [7.88, 0.78, 8.21], [6.46, 3.72, 7.78], [10.37, 1.03, 10.48], [2.96, 9.62, 6.28], [1.61, 3.24, 0.51], [4.81, 2.95, 1.38], [4.03, 1.77, 8.6], [3.62, 7.61, 9.4], [6.61, 8.62, 8.97], [8.16, 5.85, 4.27], [6.27, 6.53, 1.36], [8.57, 8.96, 1.99], [5.56, 10.64, 0.54], [7.7, 1.84, 4.4], [3.11, 5.97, 1.38], [0.73, 8.83, 0.52], [5.39, 4.07, 4.41], [4.84, 1.03, 4.98], [9.39, 6.77, 7.02], [5.39, 7.07, 5.87], [1.29, 6.51, 5.06], [7.94, 3.25, 0.55], [2.2, 0.57, 2.65]]}}, "density": {"method": "The volume that VASP's r²SCAN+rVV10 gave after the learned potential's quench.", "known_error": "It was 4% from the measured density (root mean square) in 45 oxide glasses and dense films.", "g_per_cm3": 5.16}, "thermal_conductivity": {"method": "Calculated by the harmonic theory of Allen and Feldman, in r²SCAN+rVV10 without spin, by our plane-wave PAW DFT code. That relaxed the cell's atoms again at its volume, to 0.003 eV/Å, and found its force constants by perturbation theory, at 500 eV and Γ. They were interpolated to 4×4×4 wavevectors, with the long-ranged forces of the Born charges. A mode's diffusivity sums its couplings to the others by the heat flux, and we gave that sum's delta function a Gaussian's standard deviation of 1.2 meV, which is four spacings of the lower half of the modes. The modes have Bose–Einstein statistics, and the structure is frozen at every temperature. Anharmonicity, the long free paths of sound waves, any electrons' heat and a film's interfaces are left out.", "known_error": "It usually reads low, and it failed its check on films. For about 55 bulk oxide glasses at room temperature, it gave a median 0.8 of the measured value, and 0.65 to 1.1 for eight in ten. About a quarter of those were measured as diffusivities, which we multiplied by our own heat capacities. For 19 oxide and nitride films the median was 0.8 too, but that range was 0.5 to 1.6, and it predicted the changes between one laboratory's films no better than assuming none. In–Zn and In–Ga–Zn oxides read 0.45 to 0.75, and no oxide of Hf or Zr could be checked. Other temperatures are nearly unchecked, and the cold values can be much lower still, as Si₃N₄'s was at 100 K.", "cautions": ["Some of these results are doubtful; see the notes after them."], "at_300_k_w_per_m_k": 0.997, "along_x_y_and_z_at_300_k_w_per_m_k": [1.02, 1.03, 0.947], "by_temperature_w_per_m_k": {"100 K": 0.464, "150 K": 0.671, "200 K": 0.82, "250 K": 0.924, "300 K": 0.997, "400 K": 1.09, "500 K": 1.14, "600 K": 1.16}, "notes_on_the_results": {"cautions": ["In this cell, some interpolated modes away from Γ are imaginary, and are left out."]}}, "dielectric_response": {"method": "Perturbation theory in r²SCAN+rVV10 by our DFT code, on a shifted 2×2×2 mesh, with the ions' part from the harmonic modes at Γ. One soft mode can dominate that part in a cell.", "known_error": "These weren't themselves checked against measurements. In 356 oxide cells both constants were a median 2% above those of a method in VASP, whose static constant erred by about 25% against measured oxides. That one was 1.6 to 1.8 times too high for five of nine films with much La or Zr, and only 0.4 to 0.6 of the four highest measured constants, those of Nb₂O₅, SrTa₂O₆, LaLuO₃ and a bismuth borate.", "electronic_dielectric_constant": 4.45, "static_dielectric_constant": 22.3, "mean_born_charges_e": {"Al": 3.05, "O": -2.51, "Zr": 5.12}}, "notes_on_the_results": {"remarks": ["2 of the 6 melts showed Bragg peaks at first, and ended amorphous only when cooled again, faster."]}, "run_times": ["r²SCAN+rVV10 relaxation, perturbation theory with a field and Allen–Feldman sums in our DFT code (100 atoms): 542 s on 16 vCPUs (AMD EPYC)."]}